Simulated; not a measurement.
{"formula": "MgNiMnF6", "space_group": "P-31c", "property": "magnetic ground state among collinear orders", "method": {"name": "r²SCAN+U (U = 2.4 eV on Ni and 1.7 eV on Mn)", "program": "dft", "known_error": "On oxides and halides with a U in our tests, it told rightly whether a magnet has a net moment or is an antiferromagnet in 158 of 184, missed measured ordered moments by 0.3 μB on average, and gave an order to 10 of 11 that really have none. Its competing phases and elements may have used any of our builds. Put on one zero, their energies agreed within 0.13 meV per atom in nine of ten, but about one magnetic run in fifty ended in another state."}, "notes": ["The moments are spins alone, and a site's is that within a sphere whose radius is about 0.4 of its atom's shortest bond.", "In our tests on five chlorides and bromides, the gap in r²SCAN with a U was up to 1.5 eV too narrow. We have tested no fluoride, whose gap may be several eV too narrow."], "caution": "Some of these results are doubtful; see the notes after them.", "values": {"magnetic_order": "ferrimagnetic", "kind_of_order_is_decided_in_this_method": true, "net_moment_μB_per_formula_unit": 3.0, "magnetisation_T": 0.33, "site_moments_μB": {"Ni": -1.74, "Mn": 4.31}, "list_of_orders": [{"order": "the ground state's order (spins opposed in all of the Mn–Ni pairs at 3.74 Å and none of the Ni–Ni pairs at 5.46 Å)", "energy_meV_per_magnetic_atom": -18.2}, {"order": "spins opposed in 2/3 of the Mn–Ni pairs at 3.74 Å and 2/3 of the Ni–Ni pairs at 5.46 Å", "energy_meV_per_magnetic_atom": -12.2}, {"order": "spins opposed in half of the Mn–Ni pairs at 3.74 Å and all of the Ni–Ni pairs at 5.46 Å", "energy_meV_per_magnetic_atom": -9.4}, {"order": "parallel spins", "energy_meV_per_magnetic_atom": 0}]}, "structure": {"cell": {"a": 5.13, "c": 9.163}, "sites": [["Mg", "2c", "1/3", "2/3", 0.25], ["Ni", "2d", "2/3", "1/3", 0.25], ["Mn", "2b", 0, 0, 0], ["F", "12i", 0.0037, 0.3458, 0.1333]], "relaxed_in": "r²SCAN+U (U = 2.4 eV on Ni and 1.7 eV on Mn)", "starting_structure": "a calculated one from the Alexandria database"}, "ground_state": {"method": "r²SCAN+U", "program": "dft", "energy_above_hull_meV_per_atom": 15}, "notes_on_the_results": {"notes": ["By their coarse meshes of k-points, the list's energies can be several meV off.", "Spins are opposed in all of the Mn–Ni pairs at 3.74 Å and in none of the Mn–Mn pairs at 4.58 Å.", "This is the lowest state found from nine collinear starts. The list's distances and energies, per Ni or Mn atom, are from rougher runs with fewer k-points, on the structure relaxed from parallel spins. With the full k-points, and relaxed only where that promised a gain, this state lies 18.2 meV per Ni or Mn atom below parallel spins. Relaxing this order promised next to no gain, so its structure is the one to which the parallel start relaxed. The list leaves out further states, from −9.3 up."]}}